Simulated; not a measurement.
{"formula": "BaPdAl", "space_group": "P2_13", "property": "optical response and colour of a metal", "method": {"name": "r²SCAN", "program": "dft", "known_error": "In our tests on 21 metals, its reflectance near 633 nm missed the measured one by 4 percentage points in the median, but by 19 to 28 in copper, TiN and AuAl₂, and in an earlier test by 38 in VN."}, "notes": ["The spectrum is that of independent particles, without local fields or spin–orbit coupling. The free electrons' damping isn't calculated, but taken as 0.1 eV. The transitions between bands are smeared by 0.1 eV, and their lifetimes, which would smooth peaks and dips, are left out.", "A reflectance is a flat surface's at normal incidence, and the colour is that of its mirror reflection in daylight. They and ε are means over polarisations. The film is free-standing and has that mean ε, and the sunlight is AM1.5G. The sphere is far smaller than the wavelength, and a value for a range is a mean over photon energy.", "The lowest plasmon is taken as the first energy at which ε₁ rises through zero with an ε₂ under 2, or under 5 if that zero is sharp. The strongest peak of energy loss can lie far higher. Over 8 eV ε₁ often grazes zero, so the plasmon can be many eV wide, and another zero could have counted. Its energy hasn't been tested against measurement."], "caution": "The crystal's structure or ground state is in some doubt; see the notes after the results.", "values": {"unscreened_plasma_energy_of_free_electrons_eV": 2.99, "lowest_plasmon_eV": 8.61, "interband_onset_eV": null, "reflectance_percent": {"450 nm": 44, "550 nm": 56, "633 nm": 55, "650 nm": 54}, "permittivity_at_633_nm": {"ε1": -1.2, "ε2": 20}, "interband_ε2": {"0.5 eV": 36, "0.75 eV": 18, "1 eV": 13, "1.25 eV": 17, "1.5 eV": 16, "2 eV": 19, "3 eV": 8.3, "5 eV": 3.1}, "plasmonic_quality_−ε1/ε2_at_633_nm": 0.06, "colour_CIELAB": {"L*": 79, "a*": -3, "b*": 10, "C*": 10}, "sunlight_absorbed_by_an_opaque_piece_percent": 48, "daylight_through_a_10_nm_film_percent": 30, "absorption_of_a_small_sphere_in_water_um2_per_um3": {"400 to 700 nm": 24, "700 to 1350 nm": 7.1}, "mean_interband_ε2_from_800_to_2500_nm": 18}, "structure": {"cell": {"a": 6.931}, "sites": [["Ba", "4a", 0.0946, 0.0946, 0.0946], ["Pd", "4a", 0.8373, 0.8373, 0.8373], ["Al", "4a", 0.399, 0.399, 0.399]], "relaxed_in": "r²SCAN", "starting_structure": "a guess, made by putting other elements into another crystal's structure, and relaxing or resizing it with learned potentials"}, "ground_state": {"method": "r²SCAN", "program": "dft", "energy_above_hull_meV_per_atom": 2, "magnetic_order": "none"}, "notes_on_the_results": {"notes": ["The DFT code found the electrons' ground state again for the spectrum, with its own PAW datasets, at the structure that an earlier build had relaxed. The spectrum's ε₁ includes, at each photon energy, the part from the empty bands above those that are summed, and from the atoms' cores where their datasets allow that.", "The mean ε₁ first rises through zero at 0.97 eV, but with an ε₂ of 14 that is too damped to count as a plasmon. The lowest zero that is sharp, or has little loss, is the plasmon at 8.61 eV.", "Up to 8 eV, the mean ε₂ of the transitions between bands has a local peak of 20 at 1.8 eV. It is already over 1 at 0.3 eV, the lowest energy that is looked at, so no onset is given. A clear window, in which it stays under 1 just above the plasmon, is looked for only where the plasmon lies under 5 eV.", "Between 0.5 and 5 eV, a small sphere of it in water absorbs with its most prominent peak at 4.76 eV, where its cross-section for each volume is 123 μm² per μm³ and ε is −2.0 + 3.5i. The sphere's plasmon needs ε₁ near −3.5 and a small ε₂.", "ε₁ only grazes zero at the plasmon of 8.61 eV, so a small change in ε₁ would remove that crossing. At energies just above the plasmon it stays under 0.05, and it turns negative again at 8.99 eV. Its widest positive stretch after that is from 9.67 eV to 19.99 eV.", "The remaining notes are on the crystal's structure and ground state.", "Only estimates put some other structures of this formula higher, so one may still be lower. They rest partly on a stored DFT result in the DFT code's r²SCAN+rVV10, shifted by a fit to the scale of the DFT code's r²SCAN, and partly on a structure that a learned potential relaxed, and DFT didn't."]}, "run_times": {"this_property": ["r²SCAN single point with independent-particle optics (12 atoms, 250 k-points, 133 empty bands, k·p interpolation between the k-points): 23 s on 16 vCPUs (Intel Xeon)."]}}